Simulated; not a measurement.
{"formula": "Nb3CoC", "space_group": "Cmcm", "property": "magnetocrystalline anisotropy and orbital moments", "method": {"name": "r²SCAN with spin–orbit coupling, in the projected form, by second variation, summed by tetrahedra", "program": "dft", "known_error": "On 20 ferromagnetic metals in our tests, given their measured structures and orders, it had the measured easy direction for 16 and the anisotropy constant within a factor of two for 10, but another order can reverse its sign. r²SCAN has no unique form for spins that can tilt. On 60 random magnets with small cells, in the DFT code but with smearing, older PAW data and coarser k-meshes, the spin–orbit part in its multicollinear form, which we trust less, differed from the projected form's by a median of 21%, and had the other sign for 6. In the projected form, second variation came within 10% of self-consistent runs for 56 of the 58 of those that had both."}, "notes": ["The anisotropy is for 0 K, and includes the dipolar energy. We haven't tested the orbital moments against measurements.", "An element's sites are numbered as they come in the structure.", "The remaining notes are on the crystal's structure and ground state.", "r²SCAN puts the magnetic metals Cr, Fe and Co too low in energy beside many of their compounds, so one that has been made can seem unstable, most of all where that element is among its competing phases.", "r²SCAN can give a metal moments that are too large, or that the real one lacks, and can choose the wrong order."], "structure": {"cell": {"a": 3.158, "b": 10.682, "c": 8.435}, "sites": [["Nb", "4c", 0, 0.0596, 0.25], ["Nb", "8f", 0, 0.3662, 0.0568], ["Co", "4c", 0, 0.7459, 0.25], ["C", "4a", 0, 0, 0]], "relaxed_in": "r²SCAN", "starting_structure": "a calculated one from the Alexandria database"}, "values": {"anisotropy_constant_MJ_per_m3": 0.22, "anisotropy_energy_meV_per_magnetic_atom": 0.098, "easy_axis": "a", "hard_axis": "c", "direction_is_clear_of_the_k_point_error": true, "orbital_moments_μB": {"spins along a": {"Nb1": -0.001, "Co": 0.067}, "spins along b": {"Nb1": 0.003, "Co": 0.068}}}, "ground_state": {"method": "r²SCAN", "program": "dft", "energy_above_hull_meV_per_atom": 49, "magnetic_order": "antiferromagnetic"}, "notes_on_the_results": {"notes": ["In the calculated order, spins are parallel out to 4.50 Å, and opposed in all of the Co–Co pairs at 5.57 Å and in none at 6.32 Å. The real crystal's pattern can be another.", "Spin–orbit coupling is added to the collinear state by second variation. In r²SCAN the spin moments within atomic spheres are Nb1 ±0.05, Nb2 ±0.05, Co ±1.37 μB.", "The easiest direction is a. Spins along b cost 0.098 meV per magnetic atom more, and along c, the hardest, 0.317. The barrier between the first two is K = 0.221 MJ/m³, to within about 0.028 from the k-points and how they are summed.", "In meV per magnetic atom, the energy along b less that along a is made of +0.088 from spin–orbit coupling in second variation with smearing, −0.008 from removing the smearing and +0.018 from the dipolar fields between the atoms (without a sample's shape). Half the change in each element's spin–orbit energy is Nb +0.063, Co +0.020, C +0.000. That splits what two elements cause together equally between them, and would add up to the first part if second order were exact.", "Orbital moments are means over a site's atoms, projected on orthogonalised (Löwdin) atomic orbitals, in second variation, and positive where parallel to the atom's spin.", "The dipolar part is summed over the spin density of the run without spin–orbit coupling. It leaves out each atom's field on itself, taking an atom to be all the points that lie nearest to it. With touching spheres as the atoms, it would be +0.017 meV per magnetic atom, in place of +0.018.", "In its projected form, r²SCAN sees the spin density only along the direction that is being tested, so a tilt of the spins away from that direction has no exchange field.", "The finest k-mesh has 1,296 points. The directions' energies are summed on it by tetrahedra, which have no smearing but converge more slowly with the k-mesh. The density, the spin and orbital moments and the elements' shares have a Gaussian smearing of 0.1 eV. The PAW data and the cutoff, of 561 eV, are the defaults of the DFT code."]}, "run_times": {"this_property": ["r²SCAN single point (20 atoms, 162 k-points, spin-polarised): 25 s on 8 vCPUs (Intel Xeon).", "NumPy and SciPy, dipolar sum over the spin density: 6 s on 8 vCPUs (Intel Xeon).", "r²SCAN single point with force-theorem magnetic anisotropy, continued from the converged state (20 atoms, 162 k-points, 1,296-point k-mesh for the non-self-consistent bands, spin-polarised): 6.3 min on 8 vCPUs (Intel Xeon).", "Together these used 55 vCPU-minutes."]}}